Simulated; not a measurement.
{"formula": "GdAgGe", "space_group": "P-62m", "property": "sound speeds, the Debye temperature, and rough estimates of the thermal conductivity", "method": {"name": "Christoffel's equation for sound, starting from the crystal as relaxed in optB88-vdW", "program": "VASP 6.6.1", "run_in": "optB88-vdW", "by_quantity": ["Debye temperature, longitudinal speed of sound, transverse speed of sound: optB88-vdW, from the elastic constants"], "in_general": "The elastic constants, from strained cells in the ground state's own method, give the speeds and the Debye temperature. Cahill's model gives the conductivity of a glass, and Slack's formula a rough one for the crystal, with no scattering calculated and the anharmonicity guessed from Poisson's ratio. In our test on 51 measured crystals, with r²SCAN's elastic constants, Slack's was typically off by a factor of 2.6, either way. The ground state's own program gives the stresses. Our own scripts fit the elastic constants to them, and apply the published formulas."}, "values": {"longitudinal_sound_speed_of_a_polycrystal_in_km/s": 4.03, "shear_sound_speed_of_a_polycrystal_in_km/s": 2.29, "Debye_mean_of_the_sound_speeds_in_km/s": 2.54, "highest_sound_speed_in_any_direction_in_km/s": 4.19, "lowest_sound_speed_in_any_direction_in_km/s": 2.06, "acoustic_impedance_of_a_polycrystal_in_MRayl": 35.3, "Debye_temperature_from_the_elastic_constants_in_K": 273, "least_lattice_thermal_conductivity_at_300_K_by_Cahill's_model_in_W/(m_K)": 0.59, "lattice_thermal_conductivity_at_300_K_by_Slack's_formula_in_W/(m_K)": null}, "structure": {"cell": {"a": 7.229, "c": 4.242}, "sites": [["Gd", "3f", 0.4143, 0, 0], ["Ag", "3g", 0.7482, 0, 0.5], ["Ge", "1a", 0, 0, 0], ["Ge", "2d", "1/3", "2/3", 0.5]], "relaxed_in": "optB88-vdW", "starting_structure": "a measured one from the Crystallography Open Database"}, "notes_on_the_results": {"notes": ["Sound, from the elastic constants by VASP's optB88-vdW: in a polycrystal 4.03 km/s lengthwise and 2.29 in shear, from a bulk modulus of 81.0 GPa, a shear modulus of 46.1 GPa and a density of 8.76 g/cm³. Its acoustic impedance is 35.3 MRayl.", "The three waves' speeds in km/s are 3.87, 2.55 and 2.21 along a; 3.94, 2.55 and 2.55 along c. Over all directions they range from 2.06 to 4.19.", "Debye temperature: 273 K, from a mean speed of 2.54 km/s, which is over the single crystal's directions and weights the slowest waves most.", "Cahill's model gives 0.59 W/(m K) at 300 K for the conductivity that its lattice would have as a glass, which is roughly the least that it could have.", "In optB88-vdW it is a metal, whose electrons carry and scatter heat, so Slack's estimate is left out."]}, "run_times": {"this_calculation": ["The learned potential PET-OMat, finite-difference Hessian to precondition DFT's relaxation, 5 runs (9 atoms): 11 to 13 s each on 4 vCPUs (Intel Xeon), summing to 59 s.", "VASP, optB88-vdW relaxation in a fixed cell for the elastic constants, 5 runs (9 atoms, 896 k-points, spin-polarised): from 9.2 min (2 steps) to 2.3 h (3 steps) on 16 vCPUs (AMD EPYC), summing to 5.4 h.", "Together these used 86 vCPU-hours."]}}